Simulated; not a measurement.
{"formula": "PdAu2Zn4", "space_group": "Cmmm", "property": "optical response and colour of a metal", "method": {"name": "r²SCAN", "program": "dft", "known_error": "In our tests on 21 metals, its reflectance near 633 nm missed the measured one by 4 percentage points in the median, but by 19 to 28 in copper, TiN and AuAl₂, and in an earlier test by 38 in VN."}, "notes": ["The spectrum is that of independent particles, without local fields or spin–orbit coupling. The free electrons' damping isn't calculated, but taken as 0.1 eV. The transitions between bands are smeared by 0.1 eV, and their lifetimes, which would smooth peaks and dips, are left out.", "A reflectance is a flat surface's at normal incidence, and the colour is that of its mirror reflection in daylight. They and ε are means over polarisations. The film is free-standing and has that mean ε, and the sunlight is AM1.5G. The sphere is far smaller than the wavelength, and a value for a range is a mean over photon energy.", "r²SCAN puts the filled d bands of Au too high, so any transitions from them begin too low, in a true metal by some tenths of an eV.", "The lowest plasmon is taken as the first energy at which ε₁ rises through zero with an ε₂ under 2, or under 5 if that zero is sharp."], "structure": {"cell": {"a": 6.412, "b": 8.43, "c": 4.206}, "sites": [["Pd", "2a", 0, 0, 0], ["Au", "4j", 0, 0.237, 0.5], ["Zn", "4e", 0.25, 0.25, 0], ["Zn", "4h", 0.2804, 0, 0.5]], "relaxed_in": "r²SCAN", "starting_structure": "a calculated one from the Alexandria database"}, "values": {"unscreened_plasma_energy_of_free_electrons_eV": 7.03, "least_unscreened_plasma_energy_over_polarisations_eV": 6.76, "polarisation_of_plasmon_and_onset": "none, as they are those of the mean ε", "lowest_plasmon_eV": null, "interband_onset_eV": null, "reflectance_percent": {"450 nm": 55, "550 nm": 75, "633 nm": 81, "650 nm": 81}, "permittivity_at_633_nm": {"ε1": -17, "ε2": 9.0}, "interband_ε2": {"0.5 eV": 102, "0.75 eV": 62, "1 eV": 37, "1.25 eV": 22, "1.5 eV": 13, "2 eV": 8.0, "3 eV": 7.6, "5 eV": 4.4}, "plasmonic_quality_−ε1/ε2_at_633_nm": 1.9, "colour_CIELAB": {"L*": 89, "a*": 0, "b*": 16, "C*": 16}, "sunlight_absorbed_by_an_opaque_piece_percent": 22, "daylight_through_a_10_nm_film_percent": 40, "width_of_hyperbolic_range_eV": 0.0, "absorption_of_a_small_sphere_in_water_um2_per_um3": {"400 to 700 nm": 25, "700 to 1350 nm": 2.1}, "mean_interband_ε2_from_800_to_2500_nm": 43}, "ground_state": {"method": "r²SCAN", "program": "dft", "energy_above_hull_meV_per_atom": 46, "magnetic_order": "none"}, "notes_on_the_results": {"notes": ["The free electrons' plasma energy is 7.03 eV (7.2 along a, 6.8 along b and 7.1 along c). The mean ε₁ first rises through zero at 9.63 eV, but with an ε₂ of 2.4 that is too damped to count as a plasmon. With such a loss a zero counts only if its width is under a fifth of its energy, and this one's width is more than that energy. The mean ε has no plasmon up to 24 eV.", "Up to 8 eV, the mean ε₂ of the transitions between bands has a local peak of 7.6 at 3.0 eV. It is already over 1 at 0.3 eV, the lowest energy that is looked at, so no onset is given.", "At 633 nm, depending on the polarisation, it reflects 84% along a, 79% along b and 78% along c, a contrast of 6 points.", "The absorption of a small sphere of it in water has no strong, clear peak between 0.5 and 5 eV, but rises to 98 μm² per μm³ by 5 eV. The sphere's plasmon needs ε₁ near −3.5 and a small ε₂.", "From 5.71 eV to 6.13 eV, ε₁ is negative for one polarisation and positive for another, and that is the widest of several such stretches. But to count as hyperbolic it has to be larger in size than ε₂ in both, and no such range is 0.05 eV wide. Within that stretch it comes nearest at 5.88 eV, where ε is −1.6 + 4.1i along a, −0.39 + 3.9i along b and 0.12 + 4.2i along c."]}, "run_times": {"this_property": ["r²SCAN single point with independent-particle optics (7 atoms, 490 k-points, 245-point k-mesh for the optics, 94 bands, k·p interpolation between the k-points): 71 s on 4 vCPUs (AMD EPYC)."]}}